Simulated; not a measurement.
{"formula": "Rb2SrPa2O7", "space_group": "I4/mmm", "property": "effective masses", "method": {"name": "r²SCAN without spin–orbit coupling or phonons, as the bare bands' conductivity masses, averaged over each edge's carriers at 300 K", "program": "The DFT code and BoltzTraP2 26.3.1"}, "notes": ["A carrier's mass is the harmonic mean over directions.", "The distance to the next band is the least at one k-point, among the states within 0.1 eV of the edge.", "A density-of-states mass gives the effective density of states at 300 K, and can lie under the conductivity mass where a band isn't parabolic.", "Values are capped at 50 mₑ. A heavier mass is only rough, and the interpolation's noise can make it far too light.", "In reality an actinide's 5f bands are much changed by spin–orbit coupling and by correlation, which are left out, so the figures for any edge that is made of them are only a rough guide.", "Coordinates of k are in the reciprocal axes of the conventional cell.", "The remaining notes are on the crystal's structure and ground state.", "Few compounds of Pa have been made, so a missing competing phase is likelier than usual.", "Where empty 5f levels set the gap, that in r²SCAN can be far narrower than a hybrid functional's, and we haven't tested it against measurement.", "With spin–orbit coupling a gap in r²SCAN is usually too narrow, so it needn't be nearer the real one than the gap without."], "caution": "Some of these results are doubtful; see the notes after them.", "structure": {"cell": {"a": 4.384, "c": 22.938}, "sites": [["Rb", "4e", 0, 0, 0.1941], ["Sr", "2a", 0, 0, 0], ["Pa", "4e", 0, 0, 0.4052], ["O", "2b", 0, 0, 0.5], ["O", "4e", 0, 0, 0.3168], ["O", "8g", 0, 0.5, 0.0813]], "relaxed_in": "r²SCAN", "starting_structure": "a calculated one from the Alexandria database"}, "values": {"electron_mass_mₑ": 21, "electron_masses_by_direction_mₑ": {"in the ab plane": 14, "along c": "over 50"}, "electron_density_of_states_mass_mₑ": 14, "effective_density_of_conduction_states_at_300_K_per_cm3": 1.4e+21, "conduction_bottom_at": "zone-boundary point k = (0.5, 0.5, 0)", "distance_to_the_next_conduction_band_eV": 0.0, "hole_mass_mₑ": 5.1, "hole_masses_by_direction_mₑ": {"in the ab plane": 4.0, "along c": 12}, "hole_density_of_states_mass_mₑ": 5.9, "effective_density_of_valence_states_at_300_K_per_cm3": 3.6e+20, "valence_top_at": "near k = (0.06, 0.06, 1)", "distance_to_the_next_valence_band_eV": 0.07}, "ground_state": {"method": "r²SCAN", "program": "dft", "energy_above_hull_meV_per_atom": 33, "magnetic_order": "none"}, "notes_on_the_results": {"notes": ["Electrons, whose edge lies at the zone-boundary point k = (0.5, 0.5, 0): 14.2 mₑ in the ab plane and 320 along c, with a harmonic mean of 20.8. Their density-of-states mass, with all bands and valleys, is 14.4 mₑ. At the edge's own wavevector, the next band lies 0.07 eV higher. Among the states within 0.1 eV of the edge, that vertical distance falls to zero.", "HSE06 puts the conduction bottom at Γ, so the electrons' masses may differ from these."], "on_the_method": {"known_error": "We have no test on bands as narrow as its electrons' and holes', whose masses depend strongly on the functional, and whose real carriers often hop as small polarons."}}, "run_times": {"this_property": ["r²SCAN single point with band energies, 2 runs (12 atoms, 49 k-points): 16 s (bands at 35 k-points) and 20 s (bands at 44 k-points) on 4 vCPUs (Intel Xeon).", "r²SCAN single point with band energies, 4 runs (12 atoms, 49 k-points): from 14 s (bands at 243 k-points) to 45 s (bands at 320 k-points) on 16 vCPUs (Intel Xeon), summing to 98 s.", "BoltzTraP2, band interpolation and Boltzmann transport (12 atoms, 13 bands, 423 irreducible k-points): 10 s on 4 vCPUs (AMD EPYC).", "Together these used 29 vCPU-minutes."]}}